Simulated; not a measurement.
{"formula": "W5B21", "space_group": "P6_3/m", "property": "the elastic constants, and the bulk, shear and Young's moduli", "method": {"name": "small strains, starting from the crystal as relaxed in r²SCAN", "program": "our DFT code", "run_in": "r²SCAN", "as_run": ["Our DFT code strained the relaxed crystal, in r²SCAN."], "by_quantity": ["elastic constant C₁₁, elastic constant C₁₂, elastic constant C₁₃, elastic constant C₃₃, elastic constant C₄₄, elastic constant C₆₆: r²SCAN; in the model cell's axes, which needn't be the real crystal's"], "in_general": "The cell is strained slightly along each independent direction, its atoms are relaxed, and the elastic constants are read from the stresses, in the ground state's own method and magnetic order. The moduli are Hill's means for a dense polycrystal at 0 K. They say how a perfect crystal gives at first, and nothing of when it yields or breaks. Our DFT code, VASP or ABINIT gives the forces and stresses, and our own scripts fit the constants to them. Outside our DFT code they also relax the atoms, and they correct VASP's stress for its cutoff.", "caveats": ["The compound usually called WB₄ is really about WB₄.₂, with triangles of B in place of a third of the W on one site, at random. This is an ordered model of it. Stoichiometric WB₄, made under high pressure, is calculated apart."]}, "notes": ["Our DFT code strained the relaxed crystal, in r²SCAN."], "values": {"bulk_modulus_in_GPa": 294, "shear_modulus_in_GPa": 256, "Young's_modulus_in_GPa": 596}, "structure": {"cell": {"a": 8.969, "c": 6.346}, "sites": [["W", "2a", 0, 0, 0.25], ["W", "2c", "1/3", "2/3", 0.25], ["W", "6h", -0.0017, 0.3354, 0.25], ["B", "6h", 0.5478, 0.3364, 0.25], ["B", "12i", 0.1106, 0.2225, 0.0019], ["B", "12i", 0.1109, 0.5539, -0.0051], ["B", "12i", 0.2197, 0.4438, -0.0039]], "relaxed_in": "r²SCAN", "starting_structure": "a guess, made by ordering the partly filled sites of the structure that Lech et al. measured in 2015"}, "notes_on_the_results": {"notes": ["Elastic constants in GPa (atoms relaxed under strains of about 2%, x along a and y in the plane of a and b): C₁₁ = 641, C₁₂ = 109, C₁₃ = 147, C₃₃ = 558, C₄₄ = 271.", "A polycrystal, by Hill's mean: bulk modulus 294 GPa, shear modulus 256 GPa, Young's modulus 596 GPa, Poisson's ratio 0.16."]}, "run_times": {"this_calculation": ["Our DFT code, r²SCAN relaxation in a fixed cell for the elastic constants, 4 runs (52 atoms, 704 k-points): from 2.0 min (5 steps) to 25 min (6 steps) on 16 vCPUs, summing to 44 min."]}}